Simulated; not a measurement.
{"formula": "Dy2Sn2O7", "space_group": "Fd-3m", "property": "surface energy and band edges", "of": {"face": "(2 1 1)", "terminations": ["O, with DySnO at 0.31 Å beneath it as cut", "2 O, with DySn at 0.16 Å beneath it as cut"]}, "method": {"name": "r²SCAN on a slab", "program": "our DFT code"}, "notes": ["The cut breaks 12.1 Dy–O (2.25 to 2.49 Å) and 9.1 Sn–O (2.05 Å) bonds per nm², for the two new faces together.", "The slab's two sides differ, so its energy and stress are their means, and any pair of numbers is in the order of the terminations.", "The slab is bare and stoichiometric. A learned potential (PET-OMat) chose its cut.", "The values leave out spin–orbit coupling.", "The remaining notes are on the crystal's structure and ground state.", "Dy is calculated as trivalent, with its 4f electrons held in the core, so their moment and levels are left out. Its PAW file is pslibrary's, regenerated with an added f projector that was set by agreement with VASP.", "The gap in r²SCAN is usually too narrow, but the 4f levels that are left out, above all Pr's and Tb's, can really lie inside a wide gap, and make the real one narrower still.", "The ground state's values with spin–orbit coupling are our DFT code's without it, plus the changes that VASP finds in r²SCAN, since our DFT code can't add it with our PAW files that hold 4f electrons in the core."], "caution": "Some of these results are doubtful; see the notes after them.", "values": {"mean_surface_energy_J_per_m2": null, "ionisation_energy_eV": null, "electron_affinity_eV": null}, "structure": {"origin_choice": 2, "cell": {"a": 10.385}, "sites": [["Dy", "16c", 0, 0, 0], ["Sn", "16d", 0.5, 0.5, 0.5], ["O", "8a", 0.125, 0.125, 0.125], ["O", "48f", 0.4119, 0.125, 0.125]], "relaxed_in": "r²SCAN", "starting_structure": "a calculated one from the Materials Project", "slab": {"atoms": 176, "thickness_A": 17.0, "surface_cell": {"a": 7.34, "b": 17.99, "gamma": 90.0}}}, "ground_state": {"method": "r²SCAN", "program": "our DFT code", "energy_above_hull_meV_per_atom": 0, "magnetic_order_without_4f_moments": "none"}, "notes_on_the_results": {"notes": ["As cut, the slab has an electric field inside, from a polar cut or from charge that passes between its sides, and it wasn't relaxed. Another termination of this face needn't have one. Such a field tilts a slab's levels, and makes its energy depend on its thickness. So its figures are unreliable, and none is given as a value."], "on_the_method": {"known_error": "None applies, since it gives no value."}}, "run_times": {"this_property": ["The learned potential PET-OMat, first guess at the structure, which DFT may not use (22 atoms): 9 s on 4 vCPUs (Intel Xeon).", "The learned potential PET-OMat, screening and relaxations of candidate slabs, 6 runs: from 80 s (at most 128 atoms, 1 face) to 5.7 min (at most 128 atoms, 7 faces) on 16 vCPUs, summing to 17 min.", "Our DFT code, r²SCAN relaxation in a fixed cell, 2 runs (6 k-points, cell with vacuum): 60 s (66 atoms, 7 steps) and 3.0 min (110 atoms, 8 steps) on 16 vCPUs (Intel Xeon).", "Our DFT code, r²SCAN single point, 6 runs: from 11 s (22 atoms, 99 k-points) to 20 min (132 atoms, 40 k-points, cell with vacuum) on 16 vCPUs, summing to 28 min.", "Our DFT code, r²SCAN single point, 7 runs: from 8 s (22 atoms, 45 k-points) to 5.0 min (22 atoms, 896 k-points) on 4 vCPUs, summing to 15 min.", "Our DFT code, r²SCAN single point, 2 runs: 6 s (44 atoms, 440 k-points) and 32 s (176 atoms, 32 k-points, cell with vacuum) on one H100 GPU.", "Our DFT code, r²SCAN single point with band energies (110 atoms, 6 k-points, bands at 14 k-points, cell with vacuum): 7 s on one H100 GPU.", "Our DFT code, r²SCAN single point with band energies, 2 runs (cell with vacuum): 3.4 min (132 atoms, 12 k-points, bands at 17 k-points) and 14 min (176 atoms, 32 k-points, bands at 14 k-points) on 16 vCPUs (AMD EPYC).", "Our DFT code, HSE06 single point, 2 runs: 18 s (22 atoms, 3×3×3 k-mesh) and 68 min (66 atoms, 4 k-points, cell with vacuum) on 16 vCPUs.", "Our DFT code, HSE06 single point, 2 runs (6 k-points, cell with vacuum): 69 min (88 atoms) and 3.7 h (110 atoms) on 32 vCPUs (Intel Xeon).", "Our DFT code, r²SCAN single point with band energies (22 atoms, 3×3×3 k-mesh, bands at 1 k-point): 5 s on 4 vCPUs (AMD EPYC).", "Our DFT code, r²SCAN single point, 4 runs: from 23 s (22 atoms, 72 k-points) to 71 s (22 atoms, 132 k-points) on 4 vCPUs (Intel Xeon), summing to 3.4 min.", "Our DFT code, r²SCAN single point, 15 runs: from 36 s (88 atoms, 6 k-points, cell with vacuum) to 26 min (132 atoms, 40 k-points, cell with vacuum) on 16 vCPUs, summing to 94 min.", "Our DFT code, r²SCAN single point (176 atoms, 32 k-points, cell with vacuum): 24 s on one H100 GPU.", "Our DFT code, r²SCAN relaxation in a fixed cell, 5 runs (cell with vacuum): from 2.4 min (110 atoms, 3 k-points, 12 steps) to 12 min (176 atoms, 15 k-points, 8 steps) on 16 vCPUs, summing to 28 min.", "Together these used 223 vCPU-hours and 69 s of an H100.", "These runs were for 8 cuts of its faces together."]}}